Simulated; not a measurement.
{"formula": "CaBi2Ta2O9", "space_group": "Cmc2_1", "property": "band gap under pressure", "method": {"name": "r²SCAN, from cells of slightly less and more volume with the shape and atoms relaxed, at 0 K", "program": "dft", "known_error": "In our tests of r²SCAN on nine mostly stiff crystals without moments, the gap's dE/d ln V was on average 1.0 eV from the measured one and its dE/dP 7 meV per GPa, though a soft crystal's error per GPa can be many times that."}, "notes": ["The slopes leave out spin–orbit coupling, which can change them.", "The remaining notes are on the crystal's structure and ground state.", "With spin–orbit coupling a gap in r²SCAN is usually too narrow, so it needn't be nearer the real one than the gap without."], "caution": "Some of these results are doubtful; see the notes after them.", "structure": {"cell": {"a": 25.101, "b": 5.435, "c": 5.491}, "sites": [["Ca", "4a", 0, 0.2447, 0], ["Bi", "8b", 0.1989, 0.2213, 0.0418], ["Ta", "8b", 0.0815, 0.2525, 0.4659], ["O", "4a", 0, 0.3274, 0.4297], ["O", "8b", 0.0615, 0.0371, 0.7342], ["O", "8b", 0.0858, 0.4483, 0.1515], ["O", "8b", 0.1543, 0.1722, 0.4522], ["O", "8b", 0.251, 0.484, 0.2635]], "relaxed_in": "r²SCAN", "starting_structure": "a measured one from the Crystallography Open Database"}, "values": {"gap_slope_with_pressure_meV_per_GPa": 7.5, "gap_slope_with_log_volume_eV": -0.61, "least_direct_gap_slope_with_log_volume_eV": -0.65, "hydrostatic_bulk_modulus_GPa": 81.6}, "ground_state": {"method": "r²SCAN", "program": "dft", "energy_above_hull_meV_per_atom": 0, "band_gap_eV": 3.45, "band_gap_with_spin_orbit_eV": 3.3, "magnetic_order": "none"}, "notes_on_the_results": {"notes": ["With 2% less and more volume (steps of 0.02 in ln V), and the shape and atoms relaxed, the pressure changes by +1.70 and −1.56 GPa, which is a bulk modulus of 81.6 GPa. Each 1% of volume changes a by 0.45%, b by 0.22% and c by 0.33%.", "The r²SCAN gap changes by +11 meV when squeezed and by −14 meV when stretched, so dE/d ln V is −0.61 eV and dE/dP is 7.5 meV per GPa.", "The least direct gap changes by +13 meV when squeezed and by −13 meV when stretched, so its dE/d ln V is −0.65 eV and its dE/dP is 8.0 meV per GPa.", "A slope of under 1 eV in the volume is within the method's error, so even its sign is unsure.", "The remaining notes are on the crystal's structure and ground state.", "Learned potentials relaxed some other structures of this formula and put them higher, and DFT didn't calculate them, so one may still be lower.", "Without spin–orbit coupling, a wide gap in r²SCAN of an oxide of Bi is typically within about 10% of the measured edge of absorption."]}, "run_times": {"this_property": ["r²SCAN relaxation in a fixed cell, 6 runs (28 atoms, 100 k-points): from 55 s (5 steps) to 94 s (8 steps) on 16 vCPUs (AMD EPYC), summing to 7.4 min.", "r²SCAN single point with band energies, 3 runs (28 atoms, 36 k-points): from 18 s (bands at 27 k-points) to 19 s (bands at 28 k-points) on 16 vCPUs (AMD EPYC), summing to 55 s.", "Together these used 2.2 vCPU-hours."]}}